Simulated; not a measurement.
{"material": "amorphous Ge₄₇Sb₁₇Se₂₁Te₁₅", "family": "selector and phase-change alloys", "design": {"base": "Ge", "second": "Sb", "second_percent": 17, "third": "Se", "third_percent": 21, "fourth": "Te", "fourth_percent": 15}, "nominal_atomic_percent": {"Ge": 47.0, "Sb": 17.0, "Se": 21.0, "Te": 15.0}, "method": "A learned potential (a NEP) cooled 6 melts of about 100 atoms (starting temperature 1200 K) at 0.7 K/ps, under 0.3 GPa, and another, PET-MAD, annealed them. r²SCAN+rVV10 then relaxed each glass's atoms and volume at 0 K. The melts were cooled under a load, which was chosen to bring six trial glasses near their measured densities. So fast a quench leaves more disorder than a real glass has, and the composition may really crystallise or unmix. The cells were relaxed in r²SCAN+rVV10 at one k-point, without spin, first by VASP and then more tightly by our DFT code, which moved a cell's atoms by up to 1.02 Å. The density, the neighbours, the spectrum and HSE06's levels are our DFT code's, of the cells as it left them. The moduli, the formation energy and any dielectric constant are VASP's, of the cells as VASP had left them. A cell counts as relaxed if no force is over 0.15 eV/Å. A learned potential proposes how the ions follow a strain or a field, and directions in which it slides are pinned. That can leave one cell's modulus a fifth too high. The moduli are Voigt's averages, an upper bound. Neighbours are counted within 0.4 Å of the sum of their covalent radii but not across four-membered rings, and their means are over the atoms. The mean bond length averages each kind of bond's median. The formation energy is from the elements' crystals and molecules, whose runs had their own cutoff and k-meshes, with no correction. The electrons' responses are plain r²SCAN's. The spectrum is our DFT code's, of independent electrons on a 2×2×2 mesh, with the empty bands raised by HSE06's shift. Tauc's line is fitted where α is 100,000 to 400,000 per cm. The index is at 1550 nm, from that spectrum alone. The index leaves out the defects' absorption, below the Tauc gap or under 0.25 eV in r²SCAN. A nearly gapless cell's index can be a fifth from the others'. The gap between a cell's HSE06 levels is left out where its gap at Γ in r²SCAN+rVV10 is under 0.25 eV, as such a cell may have a lower state with spin. In plain r²SCAN the mean gap of the cells whose HSE06 gaps are given is 0.44 eV at Γ, but 0.23 eV on the spectrum's mesh, so a gap at Γ can overstate a cell's band gap.", "check_against_measurements": {"summary": "Against measurements on chalcogenide films and glasses, this method's mean error, and its root-mean-square error in a change, were: density 3% low and 4% (32 cases, and 1 with no value); Young's modulus 14% low and 20% (32 cases); index 7% high and 11% (18 cases); dielectric constant κ 4% high and 24% (8 cases, and 2 with no value); Tauc gap 22% low and 29% (27 cases). Over amorphous materials of all sorts, they were 1% high and 2% for 50 bond lengths, and 1% high and 13% for 53 coordination numbers. Between like materials the Tauc gap did no better than predicting no change. There were too few cases to judge dielectric constant κ. No formation energy or thermal conductivity was compared. The check didn't have our DFT code's relaxation, spectra and levels, so the errors with those are untested.", "properties": {"density": {"bar": "met", "least_change_taken_as_resolved": "10%"}, "Young's modulus": {"bar": "missed, with an error in a change of 20%, against a bar of 13% and 44% for predicting no change", "least_change_taken_as_resolved": "22%"}, "refractive index": {"bar": "missed, with an error in a change of 11%, against a bar of 3.5% and 22% for predicting no change", "least_change_taken_as_resolved": "13%"}, "mean bond length": {"bar": "missed, with an error in a change of 2.7% among films, against a bar of 2% and 22% for predicting no change", "least_change_taken_as_resolved": "4%"}, "mean coordination number": {"bar": "missed, with an error in a change of 13% (15% among films), against a bar of 10% and 69% for predicting no change", "least_change_taken_as_resolved": "17%"}}, "failed": {"Tauc gap, between like materials": "an error in a change of 29%, against a bar of 9% and 24% for predicting no change"}}, "density_g_per_cm3": {"mean": 5.327, "standard_error": 0.058, "cells": 6}, "youngs_modulus_gpa": null, "refractive_index": null, "static_dielectric_constant": {"mean": 23.314, "standard_error": 0.86, "cells": 2}, "tauc_gap_ev": {"mean": 0.453, "standard_error": 0.057, "cells": 6}, "mean_coordination": {"mean": 3.153, "standard_error": 0.007, "cells": 6}, "mean_bond_length_angstrom": {"mean": 2.59, "standard_error": 0.005, "cells": 6}, "formation_energy_ev_per_atom": {"mean": 0.018, "standard_error": 0.004, "cells": 6}, "reuss_lower_bound_on_youngs_modulus_gpa": null, "neighbours": {"Ge": {"Ge": {"number": 1.759, "median_distance_angstrom": 2.498}, "Sb": {"number": 0.617, "median_distance_angstrom": 2.704}, "Se": {"number": 0.858, "median_distance_angstrom": 2.44}, "Te": {"number": 0.592, "median_distance_angstrom": 2.674}}, "Sb": {"Ge": {"number": 1.706, "median_distance_angstrom": 2.704}, "Sb": {"number": 0.667, "median_distance_angstrom": 2.91}, "Se": {"number": 0.353, "median_distance_angstrom": 2.634}, "Te": {"number": 0.441, "median_distance_angstrom": 2.882}}, "Se": {"Ge": {"number": 1.921, "median_distance_angstrom": 2.44}, "Sb": {"number": 0.286, "median_distance_angstrom": 2.634}}, "Te": {"Ge": {"number": 1.856, "median_distance_angstrom": 2.674}, "Sb": {"number": 0.5, "median_distance_angstrom": 2.882}}}, "spectrum": {"note": "Near and below the gap it includes the defect states that so fast a quench leaves. There one cell's transition can dominate, and so coarse a mesh can exaggerate it. Points that those lowest transitions dominate are left out.", "photon_energy_ev": [1.0, 1.5, 2.0, 2.5, 3.0, 3.5], "epsilon_2": [7.958, 11.067, 13.474, 15.123, 15.791, 15.78]}, "each_cells_hse06_gap_between_levels_at_gamma_ev": [0.722, null, 0.683, 0.72, 0.558, 0.546], "hse06_shift_of_the_spectrum_ev": 0.261, "each_cells_refractive_index": [4.562, 4.271, null, 4.391, 4.929, 4.151], "notes_on_the_results": {"why_null": "Values of refractive_index and each_cells_refractive_index that aren't known to be sound are left out. Values of youngs_modulus_gpa and reuss_lower_bound_on_youngs_modulus_gpa that aren't known to be sound are left out.", "remarks": ["Cell 2 gave no response to a field. As VASP had left it, its gap in r²SCAN is under 0.25 eV, which is too narrow for a finite field.", "Cell 3 gave no response to a field. As VASP had left it, its gap in r²SCAN is under 0.25 eV on the spectrum's finer mesh, which is too narrow for a finite field, and its response is left out.", "HSE06's highest filled and lowest empty levels at Γ may be a defect's.", "HSE06's shift is how much further apart it puts the six levels on each side of the gap, on average, than r²SCAN does.", "Tauc's line is fitted to the cells' mean r²SCAN spectrum of independent electrons, raised by HSE06's shift, where α is 100,000 to 400,000 cm⁻¹.", "The cells that have a spectrum have a mean density of 5.327 g/cm³."]}, "run_times": ["melt and quench on a learned NEP in LAMMPS, and an anneal on PET-MAD-S 1.6, 6 runs (98 to 102 atoms): 1,085 to 1,754 s each on 4 vCPUs (AMD EPYC).", "r²SCAN+rVV10 relaxation in our DFT code, 6 runs (98 to 102 atoms): 58 to 297 s each on 8 vCPUs (AMD EPYC).", "r²SCAN optical spectrum and HSE06 levels in our DFT code, 6 runs (98 to 102 atoms): 109 to 189 s each on 16 vCPUs (AMD EPYC, Intel Xeon)."]}